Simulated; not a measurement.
{"formula": "BaMgAu4Ga2", "space_group": "R-3m", "property": "optical response and colour of a metal", "method": {"name": "r²SCAN", "program": "dft", "known_error": "In our tests on 21 metals, its reflectance near 633 nm missed the measured one by 4 percentage points in the median, but by 19 to 28 in copper, TiN and AuAl₂, and in an earlier test by 38 in VN."}, "notes": ["The spectrum is that of independent particles, without local fields or spin–orbit coupling. The free electrons' damping isn't calculated, but taken as 0.1 eV. The transitions between bands are smeared by 0.1 eV, and their lifetimes, which would smooth peaks and dips, are left out.", "A reflectance is a flat surface's at normal incidence, and the colour is that of its mirror reflection in daylight. They and ε are means over polarisations. The film is free-standing and has that mean ε, and the sunlight is AM1.5G. The sphere is far smaller than the wavelength, and a value for a range is a mean over photon energy. The dip is the lowest clear local minimum from 390 to 750 nm, and its place is only rough.", "r²SCAN puts the filled d bands of Au too high, so any transitions from them begin too low, in a true metal by some tenths of an eV.", "The lowest plasmon is taken as the first energy at which ε₁ rises through zero with an ε₂ under 2, or under 5 if that zero is sharp. The strongest peak of energy loss can lie far higher. Over 8 eV ε₁ often grazes zero, so the plasmon can be many eV wide, and another zero could have counted. Its energy hasn't been tested against measurement."], "structure": {"cell": {"a": 4.508, "c": 29.063}, "sites": [["Ba", "3a", 0, 0, 0], ["Mg", "3b", 0, 0, 0.5], ["Au", "6c", 0, 0, 0.1377], ["Au", "6c", 0, 0, 0.4071], ["Ga", "6c", 0, 0, 0.2386]], "relaxed_in": "r²SCAN", "starting_structure": "a calculated one from the Alexandria database"}, "values": {"unscreened_plasma_energy_of_free_electrons_eV": 5.54, "least_unscreened_plasma_energy_over_polarisations_eV": 2.61, "polarisation_of_plasmon_and_onset": "across c", "lowest_plasmon_eV": 10.2, "interband_onset_eV": null, "reflectance_percent": {"450 nm": 65, "550 nm": 62, "633 nm": 69, "650 nm": 70}, "permittivity_at_633_nm": {"ε1": -6.3, "ε2": 15}, "dip_in_reflectance": {"wavelength_nm": 530, "reflectance_percent": 61}, "interband_ε2": {"0.5 eV": 60, "0.75 eV": 41, "1 eV": 40, "1.25 eV": 32, "1.5 eV": 21, "2 eV": 15, "3 eV": 8.9, "5 eV": 4.2}, "plasmonic_quality_−ε1/ε2_at_633_nm": 0.42, "colour_CIELAB": {"L*": 84, "a*": 5, "b*": 0, "C*": 5}, "sunlight_absorbed_by_an_opaque_piece_percent": 30, "daylight_through_a_10_nm_film_percent": 25, "width_of_hyperbolic_range_eV": 0.0, "absorption_of_a_small_sphere_in_water_um2_per_um3": {"400 to 700 nm": 17, "700 to 1350 nm": 3.0}, "mean_interband_ε2_from_800_to_2500_nm": 38}, "ground_state": {"method": "r²SCAN", "program": "dft", "energy_above_hull_meV_per_atom": 110, "magnetic_order": "none"}, "notes_on_the_results": {"notes": ["The free electrons' plasma energy is 5.54 eV (6.5 across c and 2.6 along c). The plasmon is given for light polarised across c, where the crystal conducts best. With the transitions between bands, the lowest plasmon lies at 10.20 eV, where that polarisation's ε₁ rises through zero and ε₂, with the free electrons' part, is 1.8.", "For light polarised across c, the ε₂ of the transitions between bands is already over 1 at 0.3 eV, the lowest energy that is looked at, so no onset is given. A clear window, in which it stays under 1 just above the plasmon, is looked for only where the plasmon lies under 5 eV.", "At 633 nm, by axis, ε is −14 + 9.1i across c and 8.7 + 27i along c. Depending on the polarisation, it reflects 77% across c and 55% along c, a contrast of 22 points.", "The absorption of a small sphere of it in water has no strong, clear peak between 0.5 and 5 eV, but rises to 102 μm² per μm³ by 5 eV. The sphere's plasmon needs ε₁ near −3.5 and a small ε₂.", "From 0.40 eV to 2.14 eV, ε₁ is negative for one polarisation and positive for another, and that is the widest of several such stretches. But to count as hyperbolic it has to be larger in size than ε₂ in both, and no such range is 0.05 eV wide. Within that stretch it comes nearest at 0.88 eV, where ε is −52 + 46i across c and 22 + 31i along c."]}, "run_times": {"this_property": ["r²SCAN single point with independent-particle optics (8 atoms, 432 k-points, 117 bands, k·p interpolation between the k-points): 2.2 min on 4 vCPUs (Intel Xeon)."]}}